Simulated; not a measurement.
{"formula": "K2Li2HfSe4", "space_group": "C2/m", "property": "band gap under pressure", "method": {"name": "r²SCAN, from cells of slightly less and more volume with the shape and atoms relaxed, at 0 K", "program": "dft", "known_error": "In our tests of r²SCAN on nine mostly stiff crystals without moments, the gap's dE/d ln V was on average 1.0 eV from the measured one and its dE/dP 7 meV per GPa, though a soft crystal's error per GPa can be many times that."}, "notes": ["The slopes leave out spin–orbit coupling, which can change them.", "The remaining notes are on the crystal's structure and ground state.", "The gap in r²SCAN is typically 20 to 30% too narrow, by our tests."], "structure": {"cell": {"a": 14.968, "b": 4.03, "c": 7.707, "beta": 110.32}, "sites": [["K", "4i", 0.138, 0, 0.5616], ["Li", "4i", 0.3189, 0, 0.016], ["Hf", "2a", 0, 0, 0], ["Se", "4i", 0.1901, 0, 0.174], ["Se", "4i", 0.4863, 0, 0.2294]], "relaxed_in": "r²SCAN", "starting_structure": "a calculated one from the Alexandria database"}, "values": {"gap_slope_with_pressure_meV_per_GPa": -45.5, "gap_slope_with_log_volume_eV": 1.55, "least_direct_gap_slope_with_log_volume_eV": 1.55, "hydrostatic_bulk_modulus_GPa": 34.2}, "ground_state": {"method": "r²SCAN", "program": "dft", "energy_above_hull_meV_per_atom": 0, "band_gap_eV": 1.41, "band_gap_with_spin_orbit_eV": 1.34, "magnetic_order": "none"}, "notes_on_the_results": {"notes": ["With 2% less and more volume (steps of 0.02 in ln V), and the shape and atoms relaxed, the pressure changes by +0.72 and −0.65 GPa, which is a bulk modulus of 34.2 GPa. Each 1% of volume changes a by 0.31%, b by 0.29% and c by 0.43%, and the angles too.", "The r²SCAN gap changes by −32 meV when squeezed and by +30 meV when stretched, so dE/d ln V is 1.55 eV and dE/dP is −45.5 meV per GPa.", "The gap stays direct, so the least direct gap has nearly the same slope."]}, "run_times": {"this_property": ["r²SCAN relaxation in a fixed cell, 7 runs (9 atoms, 200 k-points): from 7 s (1 step) to 27 s (4 steps) on 16 vCPUs (Intel Xeon), summing to 1.7 min.", "r²SCAN single point with band energies, 3 runs (9 atoms, 48 k-points): from 20 s (bands at 49 k-points) to 21 s (bands at 47 k-points) on 4 vCPUs (Intel Xeon), summing to 61 s.", "Together these used 32 vCPU-minutes."]}}